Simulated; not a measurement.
{"formula": "NiPt2", "space_group": "P-3m1", "property": "relaxed structure and formation energy", "method": {"name": "r²SCAN", "program": "our DFT code", "known_error": "On magnetic metals in our tests, it missed measured formation enthalpies by 0.08 eV per atom and volumes by 2% on average. Its competing phases and elements may have used any of our builds. Put on one zero, their energies agreed within 0.13 meV per atom in nine of ten, but about one magnetic run in fifty ended in another state."}, "notes": ["A learned potential took the relaxation's first steps, and DFT finished it. No distortion of lower symmetry was looked for, except any that an order of spins or orbitals brings, so the crystal may be unstable against one.", "The values with spin–orbit coupling rest on a further run, with no atom moved and the spins started along c. All the others leave it out. In our tests on six compounds, our DFT code and VASP differed by 0.01 eV per atom on average in the coupling's effect on the formation energy.", "The hull is built from a list of measured and predicted phases of these elements, in the same method. Most of those were relaxed by a learned potential and then loosely by DFT, which in a few left the potential's cell as it was.", "In our tests the cohesive energies of 22 transition metals missed by 0.4 eV per atom on average, and a compound carries its elements' errors in proportion.", "The states at the Fermi level are averaged over about 0.1 eV.", "The formation energy is relative to ferromagnetic fcc Ni and fcc Pt.", "r²SCAN can give a metal moments that are too large, or that the real one lacks, and can choose the wrong order."], "values": {"formation_energy_eV_per_atom": -0.136, "energy_above_hull_meV_per_atom": 0, "cohesive_energy_eV_per_atom": 5.47, "band_gap_eV": 0.0, "states_at_fermi_level_per_eV_per_atom": 0.48, "unenhanced_sommerfeld_coefficient_mJ_per_K2_per_mol_of_atoms": 1.14, "density_g_per_cm3": 17.59, "volume_Å3_per_atom": 14.13, "magnetic_order": "antiferromagnetic", "kind_of_order_is_decided_in_this_method": true, "net_moment_μB_per_formula_unit": 0.0, "formation_energy_with_spin_orbit_eV_per_atom": -0.118, "band_gap_with_spin_orbit_eV": 0.0, "states_at_fermi_level_with_spin_orbit_per_eV_per_atom": 0.51, "dimensions_of_bonding": 3, "is_polar": false, "nearest_neighbours_Å": {"Ni–Pt": 2.59}, "neighbours": {"Ni": "6 Pt at 2.59 Å and 6 Ni at 2.74 Å [cuboctahedron]", "Pt": "3 Ni at 2.59 Å and 9 Pt (6 at 2.74 and 3 at 2.90 Å) [cuboctahedron]"}, "lowest_mixture_of_other_formulas": [{"formula": "Ni3Pt5", "space_group": "P4/mmm", "share_of_atoms": 0.727, "formation_energy_eV_per_atom": -0.125, "structure_is_from": "Alexandria"}, {"formula": "Ni2Pt7", "space_group": "P-31m", "share_of_atoms": 0.273, "formation_energy_eV_per_atom": -0.093, "structure_is_from": "Alexandria"}], "energy_above_that_mixture_meV_per_atom": -19}, "structure": {"cell": {"a": 2.737, "c": 6.532}, "sites": [["Ni", "1a", 0, 0, 0], ["Pt", "2d", "1/3", "2/3", 0.3139]], "relaxed_in": "r²SCAN", "before_relaxation": {"source": "a calculated one from the Alexandria database", "space_group": "P-3m1", "cell": {"a": 2.752, "c": 6.58}, "sites": [["Ni", "1a", 0, 0, 0], ["Pt", "2d", "1/3", "2/3", 0.3163]]}}, "notes_on_the_results": {"notes": ["Another structure of this formula, one from Alexandria in space group I4/mmm, lies 11 meV per atom above the crystal."]}, "run_times": {"relaxation_and_ground_state": ["The learned potential PET-OMat, first guess at the structure, which DFT may not use (3 atoms): 12 s on 4 vCPUs (AMD EPYC).", "Our DFT code, r²SCAN single point, 11 runs: from 7 s (3 atoms, 882 k-points, spin-polarised, light settings) to 40 s (6 atoms, 972 k-points, spin-polarised) on 4 vCPUs, summing to 2.9 min.", "Our DFT code, r²SCAN single point, 3 runs (12 atoms, 288 k-points, spin-polarised, light settings): 11 to 16 s each on 16 vCPUs (AMD EPYC), summing to 41 s.", "Our DFT code, r²SCAN relaxation (3 atoms, 1,125 k-points, spin-polarised, 5 steps): 42 s on 4 vCPUs (Intel Xeon).", "Our DFT code, r²SCAN relaxation, 2 runs (spin-polarised): 10 s (6 atoms, 972 k-points, 4 steps) and 18 s (3 atoms, 5,760 k-points, 5 steps) on 16 vCPUs (AMD EPYC).", "Our DFT code, r²SCAN single point (6 atoms, 972 k-points, spin-polarised): 27 s on 16 vCPUs (AMD EPYC).", "Our DFT code, r²SCAN relaxation (6 atoms, 972 k-points, spin-polarised, 5 steps): 55 s on 16 vCPUs (AMD EPYC).", "Our DFT code, r²SCAN single point with band energies (6 atoms, 972 k-points, bands at 231 k-points, spin-polarised): 11 s on 16 vCPUs (AMD EPYC).", "Our DFT code, r²SCAN single point with density of states (6 atoms, 324 k-points, 2,592-point k-mesh for the density of states, spin-polarised): 12 s on 16 vCPUs (AMD EPYC).", "Our DFT code, r²SCAN+SOC single point with density of states (6 atoms, 324 k-points, 2,592-point k-mesh for the density of states): 23 s on 16 vCPUs (AMD EPYC).", "Together these used 68 vCPU-minutes."]}}